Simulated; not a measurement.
{"formula": "EuF3", "space_group": "Pnma", "property": "electric field gradients and quadrupole couplings", "method": {"name": "r²SCAN", "program": "dft", "known_error": "In our tests on 74 crystals, none a known magnet or with a U, 83 quadrupole couplings lay typically 10% from the measured ones, but small ones can be far off, and in four salts with nearly degenerate d orbitals Fe's Mössbauer splittings were mostly 1.6 to 3 times too large."}, "notes": ["The gradients are for atoms at rest. Vzz is the tensor's principal value of largest size. A site's number counts its element's sites in the structure's order.", "Spin–orbit coupling is left out, which can move the gradients at and beside Eu. In our tests it moved some heavy elements' by next to nothing, and Bi's in Bi₂Se₃ by over half.", "The remaining notes are on the crystal's structure and ground state.", "r²SCAN puts Eu's filled 4f levels too high, which narrows the gap of a compound of divalent Eu or closes it, and its volume can be 5% too small. It also binds trivalent Eu too weakly, by about 0.6 eV for each Eu atom beyond its usual error, in our test against measurement.", "Beside the open 4f shell of trivalent Ce, Eu or Yb, the gap in r²SCAN usually opens at the 4f levels, and was 4 to 8 times too narrow in our tests on five oxides.", "r²SCAN can choose the wrong magnetic order, or give one to a crystal that really has none."], "caution": "The crystal's structure or ground state is in some doubt; see the notes after the results.", "values": {"sites": {"Eu": {"Vzz_1e21_V_per_m2": null}, "F1": {"Vzz_1e21_V_per_m2": -4.67, "asymmetry": 0.34, "Vzz_axis": "along b"}, "F2": {"Vzz_1e21_V_per_m2": -4.73, "asymmetry": 0.47}}}, "structure": {"cell": {"a": 6.64, "b": 7.017, "c": 4.368}, "sites": [["Eu", "4c", 0.133, 0.25, 0.0642], ["F", "4c", 0.4817, 0.25, 0.9267], ["F", "8d", 0.1652, 0.5657, 0.8961]], "relaxed_in": "r²SCAN", "starting_structure": "a measured one from the Crystallography Open Database"}, "ground_state": {"method": "r²SCAN", "program": "dft", "energy_above_hull_meV_per_atom": 0, "magnetic_order": "ferromagnetic", "kind_of_order_is_decided_in_this_method": false}, "notes_on_the_results": {"notes": ["In 10²¹ V/m², Vzz comes out as +9.64 (asymmetry 0.27) at Eu. That isn't given as a value, since the f shell isn't half full, and this calculation can't be relied on for which of its orbitals are filled.", "By Löwdin's projections, F1's p orbital along the axis of Vzz holds 1.90 electrons, and the two across it 1.84 each on average; F2's p orbital along the axis of Vzz holds 1.90 electrons, and the two across it 1.84 each on average. These counts move charge from anions to cations, so they compare only between sites with like neighbours, and to about 0.03 electron. In our tests an imbalance of under 0.2 electron followed the gradient poorly.", "The gradients are those of the magnetic state, whose order, uneven filling of the orbitals or slight distortion can give a site a gradient or an asymmetry that the structure's symmetry forbids. Where it makes a site's atoms differ, the largest is given. Vzz runs from −4.73 to −4.39 at F2.", "The remaining notes are on the crystal's structure and ground state.", "Its Eu has a moment of about 6 μB, which marks it as trivalent, or nearly so. The real trivalent ion has no moment in its ground state, since its orbital moment, which is left out here, cancels its spin. r²SCAN also puts its one empty majority-spin 4f level at or just above the Fermi level, which closes any real gap or makes it far too narrow.", "The magnetic order is undecided, since the lowest states are too close to rank with confidence.", "The gap depends on the order: in r²SCAN and on the same k-points, another state, with opposed spins and no net moment, has a gap that is 0.08 eV wider.", "A distortion to a lower symmetry strains the crystal by up to 0.4% and shifts atoms by up to 0.03 Å, which is averaged out in the structure that is given."]}, "run_times": {"this_property": ["r²SCAN single point with electric field gradients (32 atoms, 90 k-points, spin-polarised): 1.8 min on 16 vCPUs (AMD EPYC).", "r²SCAN single point (32 atoms, 90 k-points, spin-polarised): 1.9 min on 16 vCPUs (AMD EPYC).", "Together these used 59 vCPU-minutes."]}}